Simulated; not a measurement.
{"formula": "TmMnO3", "space_group": "P6_3cm", "property": "spontaneous polarisation and its reversal", "method": {"name": "r²SCAN+U (U = 1.7 eV on Mn), by the Berry phase along a path from a relaxed non-polar structure, at 0 K", "program": "Our DFT code, with our own scripts for that structure, the path, the branch and the barrier", "known_error": "In our tests on 22 ferroelectric phases, the polarisation at 0 K was typically 28% from the one measured at finite temperature and usually too high, by half or more in all five with barriers under 5 meV per atom. At worst it was 6.6 times the measured one in SrBi₂Ta₂O₉ and 3.5 times in Sn₂P₂S₆, or 1.9 and 2.3 times other published values, which we took up only after seeing those misses. No measurement tests the barrier or the field."}, "notes": ["The polarisation is the change from the reference, a non-polar structure halfway to the reversed crystal, on the one branch that the Berry phase follows over 6 points of a path from there to the crystal, which are interpolated and not relaxed. It is the charge that this route carries, and one that moves other atoms, or turns whole molecules, can give another size or the opposite sign.", "The shifts of the crystal's sites run from the reference to the crystal, and are measured from the mean of the O atoms.", "The reference is the top of the path. Another route could be easier.", "References were sought only in the crystal's primitive cell. An antipolar order that needs a larger cell wasn't tried, and could lie far lower, even below the crystal.", "The tests that give the known error had no compound of Tm.", "The remaining notes are on the crystal's structure and ground state.", "Tm is calculated as trivalent, with its 4f electrons held in the core, so their moment and levels are left out. Its PAW file is pslibrary's, regenerated with an added f projector that was set by agreement with VASP.", "Tm's empty 4f level may really lie below the conduction band, and narrow the gap.", "In our tests on oxides, the gap in r²SCAN with a U missed measured ones by 0.5 eV on average, and was about as often too wide as too narrow.", "r²SCAN+U can choose the wrong magnetic order, or give one to a crystal that really has none."], "caution": "Some of these results are doubtful; see the notes after them.", "values": {"spontaneous_polarisation_μC_per_cm2": 8.2, "switching_barrier_upper_bound_meV_per_atom": 30.8, "polar_well_depth_upper_bound_meV_per_atom": null, "ideal_switching_field_upper_bound_MV_per_cm": null, "its_components_along_the_axes_μC_per_cm2": {"c": 8.2}, "quanta_between_branches_μC_per_cm2": {"c": 50.6}, "shifts_along_the_polarisation_Å": {"Tm1": -0.27, "Tm2": 0.25, "Mn": 0.02, "O1": 0.31, "O2": -0.22, "O3": 0.04, "O4": 0.0}, "reference_band_gap_eV": 1.2, "reference_energy_above_the_crystal_meV_per_atom": null, "reference_structure": {"space_group": "P6_3/mmc", "cell": {"a": 3.524, "c": 11.208}, "sites": [["Tm", "2a", 0, 0, 0], ["Mn", "2c", "1/3", "2/3", 0.25], ["O", "2b", 0, 0, 0.25], ["O", "4f", "1/3", "2/3", 0.0835]]}}, "measured": ["Measured on TmMnO3 (perovskite, Pnma): spontaneous polarisation 0.15 μC/cm² (approximate, E-type antiferromagnetic phase)."], "structure": {"cell": {"a": 6.046, "c": 11.359}, "sites": [["Tm", "2a", 0, 0, 0], ["Tm", "4b", "1/3", "2/3", 0.0454], ["Mn", "6c", 0.3335, 0, 0.2758], ["O", "2a", 0, 0, 0.3014], ["O", "4b", "1/3", "2/3", 0.254], ["O", "6c", 0.3048, 0, 0.1111], ["O", "6c", 0.3614, 0, 0.4401]], "relaxed_in": "r²SCAN+U (U = 1.7 eV on Mn)", "starting_structure": "a calculated one from the Materials Project"}, "ground_state": {"method": "r²SCAN+U", "program": "our DFT code", "energy_above_hull_meV_per_atom": 0, "magnetic_order_without_4f_moments": "ferrimagnetic", "kind_of_order_is_decided_in_this_method": false}, "notes_on_the_results": {"notes": ["Relaxed with its symmetry held, the reference came out 30.8 meV per atom above the crystal. It is given with its own axes, origin and order of sites.", "The ideal field, which is too unsure to be given as a value, came out as 76.5 MV/cm, from the path's steepest slope of the energy against the polarisation, with the whole crystal turning over at once. Real crystals switch at far lower fields, by moving the walls between domains, if they don't break down first.", "The path has a gap at every point that was calculated.", "With a U this crystal's electrons have several states, which weren't searched again in the reference. That could therefore lie lower, so its energy, the well's depth and the field aren't given as values. Where a reference slides back into the crystal, it is relaxed again from a symmetric filling of the orbitals, which can leave it tens of meV per atom too high.", "The remaining notes are on the crystal's structure and ground state.", "The magnetic order is undecided, since the lowest states are too close to rank with confidence.", "The gap depends on the order: in r²SCAN+U and on the same k-points, another state, with opposed spins and no net moment, has a gap that is 0.05 eV wider."]}, "run_times": {"this_property": ["Our DFT code, r²SCAN+U relaxation (30 atoms, 32 k-points, spin-polarised, 6 steps): 37 s on 16 vCPUs (AMD EPYC).", "Our DFT code, r²SCAN+U single point (30 atoms, 108 k-points, spin-polarised): 33 s on 16 vCPUs (AMD EPYC).", "Our DFT code, r²SCAN+U single point with band energies, 2 runs (30 atoms, 108 k-points, spin-polarised): 37 s (bands at 4 k-points) and 64 s (bands at 57 k-points) on 16 vCPUs (AMD EPYC).", "Our DFT code, r²SCAN+U single point with Berry-phase polarisation, 6 runs (30 atoms, 48 k-points, spin-polarised): 19 to 21 s each on 16 vCPUs (AMD EPYC), summing to 2.0 min.", "Together these used 77 vCPU-minutes."]}}